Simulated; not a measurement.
{"formula": "CrHfSnO6", "space_group": "P-31c", "property": "magnetic ground state among collinear orders", "method": {"name": "r²SCAN+U (U = 1 eV on Cr)", "program": "dft", "known_error": "On oxides and halides with a U in our tests, it told rightly whether a magnet has a net moment or is an antiferromagnet in 158 of 184, missed measured ordered moments by 0.3 μB on average, and gave an order to 10 of 11 that really have none. Its competing phases and elements may have used any of our builds. Put on one zero, their energies agreed within 0.13 meV per atom in nine of ten, but about one magnetic run in fifty ended in another state."}, "notes": ["The moments are spins alone, and a site's is that within a sphere whose radius is about 0.4 of its atom's shortest bond.", "The values with spin–orbit coupling rest on a further run, with no atom moved and the spins started along c. All the others leave it out."], "caution": "Some of these results are doubtful; see the notes after them.", "structure": {"cell": {"a": 5.107, "c": 8.88}, "sites": [["Cr", "2c", "1/3", "2/3", 0.25], ["Hf", "2d", "2/3", "1/3", 0.25], ["Sn", "2b", 0, 0, 0], ["O", "12i", 0.0218, 0.3514, 0.1298]], "relaxed_in": "r²SCAN+U (U = 1 eV on Cr)", "starting_structure": "a calculated one from the Alexandria database"}, "values": {"magnetic_order": "ferromagnetic", "kind_of_order_is_decided_in_this_method": true, "net_moment_μB_per_formula_unit": 2.0, "magnetisation_T": 0.23, "site_moments_μB": {"Cr": 1.75}, "with_spin_orbit": {"sizes_of_spin_moments_μB": {"Cr": 1.75}, "net_spin_moment_μB_per_formula_unit": 2.0}, "without_it_on_the_same_k_points": {"sizes_of_spin_moments_μB": {"Cr": 1.75}, "net_spin_moment_μB_per_formula_unit": 2.0}, "list_of_orders": [{"order": "parallel spins", "energy_meV_per_magnetic_atom": 0}, {"order": "spins opposed in 2/3 of the Cr–Cr pairs at 5.11 Å, 1/3 at 5.33 Å and 2/3 at 7.38 Å", "energy_meV_per_magnetic_atom": 5.5}, {"order": "spins opposed in 2/3 of the Cr–Cr pairs at 5.11 Å, 1/3 at 5.33 Å and all at 7.38 Å", "energy_meV_per_magnetic_atom": 5.5}, {"order": "spins opposed in none of the Cr–Cr pairs at 5.11 Å, half at 5.33 Å and half at 7.38 Å", "energy_meV_per_magnetic_atom": 7.5}]}, "ground_state": {"method": "r²SCAN+U", "program": "dft", "energy_above_hull_meV_per_atom": 147}, "notes_on_the_results": {"notes": ["By their coarse meshes of k-points, the list's energies can be several meV off.", "This is the lowest state found from 13 collinear starts. The list's distances and energies, per Cr, are from rougher runs with fewer k-points, on the structure relaxed from parallel spins. With the full k-points, and relaxed only where that promised a gain, the best other state (spins opposed in 2/3 of the pairs at 5.11 Å, 1/3 at 5.33 Å and all at 7.38 Å) lies 5.5 meV per Cr higher. The gap depends on the magnetic order: on the k-points of the final runs in r²SCAN+U, an order with opposed spins at +5.5 meV per Cr has a gap about 0.3 eV wider than the given order's. The list leaves out further states, from +7.6 up.", "The electrons with a U may settle in several states, and this is the lowest that a search found in this cell.", "In our tests on oxides of tetravalent or pentavalent Cr, so narrow a gap in r²SCAN with a U was typically a quarter of HSE06's. So it may be several times too narrow, though the only one that we could set against measurement was too wide."]}}